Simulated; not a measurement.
{"formula": "NiRuF6", "space_group": "R-3", "property": "effective masses", "method": {"name": "r²SCAN+U without spin–orbit coupling or phonons, as the bare bands' conductivity masses, averaged over each edge's carriers at 300 K", "program": "The DFT code and BoltzTraP2 26.3.1"}, "notes": ["A carrier's mass is the harmonic mean over directions.", "The distance to the next band is the least at one k-point, among the states within 0.1 eV of the edge.", "The masses are averaged over magnetic domains.", "The moments are held in their order, which a real crystal may have lost at 300 K. Another order, even of nearly the same energy, can halve or double a heavy mass.", "These masses can depend strongly on the U, and with the same U two codes differed by a quarter in one of our tests. Real carriers in such a crystal may hop as small polarons, which are left out.", "The remaining notes are on the crystal's structure and ground state.", "r²SCAN+U can choose the wrong magnetic order, or give one to a crystal that really has none."], "caution": "Some of these results are doubtful; see the notes after them.", "values": {"electron_mass_mₑ": 18, "electron_masses_by_direction_mₑ": {"in the ab plane": 14, "along c": 38}, "electron_density_of_states_mass_mₑ": 17, "effective_density_of_conduction_states_at_300_K_per_cm3": 1.7e+21, "distance_to_the_next_conduction_band_of_its_spin_eV": 0.01, "hole_mass_mₑ": 15, "hole_masses_by_direction_mₑ": {"in the ab plane": 17, "along c": 12}, "hole_density_of_states_mass_mₑ": 13, "effective_density_of_valence_states_at_300_K_per_cm3": 1.2e+21, "distance_to_the_next_valence_band_of_its_spin_eV": 0.58}, "structure": {"cell": {"a": 4.946, "c": 13.698}, "sites": [["Ni", "3a", 0, 0, 0], ["Ru", "3b", 0, 0, 0.5], ["F", "18f", 0.009, 0.3608, 0.2492]], "relaxed_in": "r²SCAN+U (U = 2.4 eV on Ni)", "starting_structure": "a calculated one, made by putting other elements into a structure from the Materials Project or the Crystallography Open Database and relaxing it with the learned potential PET-OMat"}, "ground_state": {"method": "r²SCAN+U", "program": "dft", "energy_above_hull_meV_per_atom": 0, "magnetic_order": "antiferromagnetic"}, "notes_on_the_results": {"notes": ["The gap of these bands, 0.65 eV, is well under HSE06's, 2.45, but HSE06 can overstate the gaps of such compounds, so either may be the nearer.", "The magnetic cell is twice as large as the crystal's primitive cell. That folds the bands, so the next band can be the same one, brought from another wavevector.", "The remaining notes are on the crystal's structure and ground state.", "In its magnetic order, a distortion strains the crystal by up to 0.8% and shifts atoms by up to 0.02 Å, which is averaged out in the structure that is given.", "The crystal has moments on Ru, which has no U, and in our tests on such compounds the gap in r²SCAN+U was typically a third of HSE06's.", "The ground state leaves out spin–orbit coupling, which is strong on Ru, and can change or remove the moments, and with them the order and any gap."], "on_the_method": {"known_error": "We have no test on magnets or on bands as narrow as its electrons' and holes', whose masses depend strongly on the functional and the U, and whose real carriers often hop as small polarons."}}, "run_times": {"this_property": ["r²SCAN+U single point with band energies, 4 runs (16 atoms, 256 k-points, spin-polarised): from 30 s (bands at 141 k-points) to 48 s (bands at 320 k-points) on 16 vCPUs (AMD EPYC), summing to 2.7 min.", "BoltzTraP2, band interpolation and Boltzmann transport (16 atoms, 6 bands, 400 irreducible k-points): 5 s on 4 vCPUs (AMD EPYC).", "Together these used 44 vCPU-minutes."]}}